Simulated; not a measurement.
{"formula": "CrTiTaO6", "space_group": "P4_2nm", "property": "effective masses", "method": {"name": "r²SCAN+U without spin–orbit coupling or phonons, as the bare bands' conductivity masses, averaged over each edge's carriers at 300 K", "program": "The DFT code and BoltzTraP2 26.3.1"}, "notes": ["A carrier's mass is the harmonic mean over directions.", "The distance to the next band is the least at one k-point, among the states within 0.1 eV of the edge.", "The masses are averaged over magnetic domains.", "The moments are held in their order, which a real crystal may have lost at 300 K. Another order, even of nearly the same energy, can halve or double a heavy mass.", "These masses can depend strongly on the U, and with the same U two codes differed by a quarter in one of our tests. Real carriers in such a crystal may hop as small polarons, which are left out.", "The remaining notes are on the crystal's structure and ground state.", "In our tests on oxides, the gap in r²SCAN with a U missed measured ones by 0.5 eV on average, and was about as often too wide as too narrow.", "r²SCAN+U can choose the wrong magnetic order, or give one to a crystal that really has none."], "caution": "Some of these results are doubtful; see the notes after them.", "values": {"electron_mass_mₑ": 1.7, "electron_masses_by_direction_mₑ": {"in the ab plane": 2.1, "along c": 1.3}, "electron_density_of_states_mass_mₑ": 2.1, "effective_density_of_conduction_states_at_300_K_per_cm3": 7.7e+19, "distance_to_the_next_conduction_band_of_its_spin_eV": 0.0, "hole_mass_mₑ": 6.7, "hole_masses_by_direction_mₑ": {"in the ab plane": 6.1, "along c": 8.5}, "hole_density_of_states_mass_mₑ": 10, "effective_density_of_valence_states_at_300_K_per_cm3": 8.4e+20, "distance_to_the_next_valence_band_of_its_spin_eV": 0.0}, "structure": {"cell": {"a": 4.631, "c": 9.005}, "sites": [["Cr", "2a", 0, 0, 0], ["Ti", "2a", 0, 0, 0.3313], ["Ta", "2a", 0, 0, 0.667], ["O", "4c", 0.1951, 0.1951, 0.4992], ["O", "4c", 0.1949, 0.1949, 0.1687], ["O", "4c", 0.1985, 0.1985, 0.8316]], "relaxed_in": "r²SCAN+U (U = 1 eV on Cr and 1.4 eV on Ti)", "starting_structure": "a calculated one from the Materials Project"}, "ground_state": {"method": "r²SCAN+U", "program": "dft", "energy_above_hull_meV_per_atom": 0, "magnetic_order": "antiferromagnetic"}, "notes_on_the_results": {"notes": ["The magnetic cell is twice as large as the crystal's primitive cell. That folds the bands, so the next band can be the same one, brought from another wavevector."], "on_the_method": {"known_error": "We have no test on magnets or on bands as narrow as its holes', whose masses depend strongly on the functional and the U, and whose real carriers often hop as small polarons."}}, "run_times": {"this_property": ["r²SCAN+U single point with band energies, 7 runs (36 atoms, 96 k-points, spin-polarised): from 50 s (bands at 9 k-points) to 5.9 min (bands at 320 k-points) on 16 vCPUs (AMD EPYC), summing to 25 min.", "BoltzTraP2, band interpolation and Boltzmann transport (36 atoms, 22 bands, 554 irreducible k-points): 32 s on 4 vCPUs (Intel Xeon).", "Together these used 6.6 vCPU-hours."]}}